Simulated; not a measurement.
{"material": "amorphous SiO₂/largely crystalline HfO₂ with an oxide layer of 75% Rb and 25% Ti", "family": "dipole layers between amorphous silica and largely crystalline hafnia", "design": {"dopant": "Ti", "codopant": "Rb", "share": 75}, "added_cations_1e14_per_cm2": {"Rb": 5.44, "Ti": 1.81}, "method": "Learned potentials made this structure. NEP89 quenched the two films, and PET-MAD relaxed them, and then, with every mass set to 25 u, melted the middle of the stack at 5000 K, held it at 3200 K for 4.5 ps, cooled it to 1400 K in 9 ps and then to 100 K, and relaxed it. r²SCAN at 500 eV (PAW, Γ point, dipole correction) then relaxed it for up to 12 steps, towards 0.12 eV/Å. Atoms tagged 0 stayed where the potentials put them, and those tagged 2 moved as one body. The undoped stacks' and crystalline oxides' values were calculated beforehand in the DFT code, with the same PAW files. A threshold shift is the vacuum step of a blank, which is the same stack with a layer of HfO₂, less this stack's.", "check_against_measurements": "This method missed its check: for six elements, differences between mean shifts were 0.32 V off, where 0.25 was allowed and predicting no change gives 0.44. That supports a large change's direction, and not its size. The other quantities are unchecked. No measured shift was compared for Rb. Measured with Ti alone, in other stacks: about +0.25 V for 1 nm of its oxide (Maeng et al., Applied Physics Letters 96, 082905, 2010).", "limits": "There is no silicon channel, gate metal or fixed charge, and the layer was put at the interface by hand. The potentials have no explicit long-range electrostatics. PET-MAD's energies favour large dipoles more than r²SCAN's do, so it probably exaggerates differences between layers. The slab's free faces can set its gap. The melt's height is fixed by an assumed volume for each oxide, which the added thickness mostly repeats.", "note": "This is one small glass. Its step scatters from glass to glass by 0.6 to 1.2 V, depending on the layer, so only the mean of many is a prediction. A state's shares are as the DFT code divides it among the atoms, and another division would give other shares.", "zero_of_the_shifts": "The blank only adds HfO₂ to HfO₂, which should shift nothing, yet its vacuum step lies 0.26 ± 0.05 V from that of the stack with no layer, for an unknown cause. So the zero of these shifts is unsure by about that much, and those from the blank were mostly more negative than the measured ones.", "threshold_shift_of_all_cells_V": {"mean": -1.564, "standard_error": 0.106, "cells": 126, "mean_from_the_stack_with_no_layer": -1.302}, "r2SCAN": {"vacuum_step_hafnia_less_silica_eV": 0.246, "slab_gap_eV": 3.439, "highest_filled_state_shares": {"O": 0.96, "Si": 0.0, "Hf": 0.03, "Ti": 0.01, "Rb": 0.01}, "lowest_empty_state_shares": {"O": 0.26, "Si": 0.01, "Hf": 0.06, "Ti": 0.65, "Rb": 0.02}, "threshold_shift_V": -2.246, "largest_force_left_eV_per_angstrom": 0.368, "dopants": {"Rb": {"effective_coordination_number": 5.61, "oxygen_bond_angstrom": 2.903, "share_of_its_oxygens_on_Si": 0.68, "share_of_its_oxygens_on_Hf": 0.29}, "Ti": {"effective_coordination_number": 4.21, "oxygen_bond_angstrom": 1.872, "share_of_its_oxygens_on_Si": 0.1, "share_of_its_oxygens_on_Hf": 0.8}}, "Si_O_Si_bridges": 46, "oxygens_on_one_Si": 4, "O_O_bonds": 0}, "HSE06_on_that_structure": {"vacuum_step_hafnia_less_silica_eV": 0.184, "slab_gap_eV": 4.618}, "structure_from_the_learned_potentials": {"cell_angstrom": [10.5, 10.5, 29.0], "elements": "O O O O Si O O Si O O O Si O O Si O O Si O O O O O O O O O O Si O Si O Si O O Si O Si O O O O Si O Si O O Si O O Si Si Si O O Si O O O O O Si Si O Si Si O Si Si Si O O O O O O O O O O O Hf Hf O Hf Hf O O O O O O O O O O O O O Hf O Hf O Hf O O O Hf O O O O Hf O O O O O Hf O Hf O Hf Hf Hf Hf Hf Hf Hf Hf O O O Hf Hf O O Hf O O O Hf O Hf O Ti Ti Rb O Rb O O O Rb O Rb Rb O Rb", "tags": "101111010100111100110011010010011000100010010101010101110000000101001001112111112221212111222121222222121211122211112212112111112122122222221112111111111111111", "positions_angstrom": [[1.186, 2.145, 9.595], [8.316, 8.392, 5.324], [2.74, 1.236, 12.538], [0.779, 10.119, 12.214], [1.148, 1.146, 12.816], [9.849, 6.149, 12.704], [6.318, 6.711, 5.146], [3.748, 1.898, 11.498], [1.421, 1.264, 5.399], [6.04, 10.226, 10.361], [6.534, 1.057, 5.824], [5.37, 5.598, 5.837], [5.542, 7.782, 10.777], [4.25, 4.901, 9.284], [6.768, 8.893, 10.916], [0.878, 4.802, 10.917], [9.181, 1.003, 5.466], [1.27, 0.757, 8.696], [7.752, 2.724, 11.975], [5.744, 4.32, 11.287], [0.269, 9.429, 5.6], [5.67, 9.144, 5.632], [7.396, 8.918, 12.339], [3.442, 7.376, 9.178], [2.613, 5.385, 7.44], [3.278, 3.455, 11.287], [7.86, 4.992, 8.002], [8.038, 2.604, 7.182], [4.228, 4.706, 10.866], [3.978, 0.631, 5.6], [2.709, 4.539, 6.056], [9.303, 6.112, 10.009], [3.939, 7.565, 10.729], [3.137, 3.019, 6.353], [5.168, 0.045, 7.898], [8.206, 8.943, 8.224], [1.197, 9.954, 9.66], [0.126, 0.5, 5.983], [1.202, 4.577, 5.464], [2.591, 0.856, 7.77], [6.158, 2.149, 9.716], [9.595, 8.329, 7.646], [6.825, 8.054, 5.907], [3.748, 6.128, 11.543], [2.78, 1.459, 6.268], [3.84, 1.077, 10.088], [8.992, 4.563, 5.662], [10.416, 6.19, 11.242], [10.44, 6.802, 5.672], [5.216, 1.945, 12.173], [10.389, 5.257, 6.145], [1.406, 9.096, 11.049], [3.793, 6.082, 8.281], [0.696, 7.649, 10.98], [9.535, 3.543, 9.693], [6.366, 2.776, 11.291], [3.939, 5.173, 5.168], [8.042, 10.459, 7.659], [7.034, 8.044, 7.536], [0.086, 0.824, 7.595], [4.993, 6.322, 7.238], [9.786, 8.22, 6.03], [7.77, 4.099, 6.652], [8.014, 8.762, 9.801], [9.235, 4.966, 8.871], [5.3, 0.762, 9.396], [6.305, 4.276, 5.994], [5.329, 0.082, 6.275], [0.424, 3.26, 10.545], [7.97, 1.132, 6.547], [10.423, 5.112, 7.779], [2.997, 8.749, 11.334], [7.303, 1.781, 18.111], [4.491, 6.914, 16.614], [5.71, 7.042, 23.8], [4.862, 4.916, 18.064], [7.183, 3.49, 20.028], [7.103, 6.978, 19.732], [4.574, 0.104, 20.228], [0.898, 1.319, 14.39], [8.472, 1.791, 22.038], [1.752, 8.788, 23.427], [4.339, 0.039, 22.327], [4.588, 3.525, 20.163], [9.586, 3.541, 22.327], [6.008, 5.176, 19.729], [5.751, 5.286, 21.844], [7.348, 8.963, 18.192], [4.45, 1.736, 18.205], [9.816, 8.812, 18.157], [8.152, 7.037, 23.853], [2.9, 0.038, 23.851], [3.224, 5.289, 22.039], [2.147, 8.796, 18.097], [0.459, 7.041, 23.799], [1.842, 3.444, 19.638], [5.71, 3.538, 23.802], [0.502, 8.787, 21.842], [2.9, 3.538, 23.854], [1.752, 5.288, 23.426], [8.151, 0.038, 23.851], [7.004, 8.788, 23.428], [5.996, 4.878, 15.2], [1.753, 1.786, 23.427], [1.87, 7.062, 19.92], [0.501, 5.289, 21.84], [9.824, 0.0, 20.206], [0.693, 8.715, 19.679], [4.608, 6.97, 20.048], [3.223, 1.79, 22.038], [8.474, 8.788, 22.038], [8.472, 5.29, 22.036], [8.516, 7.097, 18.262], [0.095, 3.321, 16.302], [2.267, 5.415, 18.09], [9.853, 7.077, 20.157], [8.151, 3.54, 23.854], [5.75, 1.78, 21.845], [3.409, 7.166, 18.349], [0.5, 1.78, 21.843], [3.336, 3.591, 18.248], [7.087, 0.1, 20.089], [7.003, 1.787, 23.429], [6.009, 8.799, 19.716], [3.281, 10.499, 18.623], [0.774, 5.354, 19.644], [0.696, 1.737, 19.701], [8.619, 3.506, 18.572], [4.338, 3.54, 22.331], [5.908, 1.809, 19.702], [2.9, 7.038, 23.852], [5.751, 8.786, 21.844], [1.849, 0.032, 20.023], [9.589, 0.04, 22.325], [7.003, 5.288, 23.429], [3.223, 8.789, 22.037], [0.46, 3.54, 23.796], [4.338, 7.04, 22.328], [5.71, 0.04, 23.8], [0.459, 0.039, 23.799], [9.872, 3.516, 20.181], [8.497, 0.059, 18.664], [7.304, 5.04, 18.031], [9.589, 7.039, 22.325], [4.619, 8.983, 18.306], [1.344, 2.217, 16.123], [6.07, 5.887, 16.582], [5.51, 2.213, 15.434], [0.36, 2.354, 11.962], [6.962, 6.207, 12.932], [7.652, 6.949, 16.427], [9.8, 5.333, 18.266], [1.825, 1.375, 17.808], [9.24, 8.55, 14.303], [2.892, 3.215, 16.233], [2.797, 5.64, 14.83], [8.863, 0.788, 10.595], [9.756, 1.727, 18.296], [9.16, 3.789, 14.039]]}, "structure_after_r2SCAN": {"cell_angstrom": [10.5, 10.5, 29.0], "elements": "O O O O Si O O Si O O O Si O O Si O O Si O O O O O O O O O O Si O Si O Si O O Si O Si O O O O Si O Si O O Si O O Si Si Si O O Si O O O O O Si Si O Si Si O Si Si Si O O O O O O O O O O O Hf Hf O Hf Hf O O O O O O O O O O O O O Hf O Hf O Hf O O O Hf O O O O Hf O O O O O Hf O Hf O Hf Hf Hf Hf Hf Hf Hf Hf O O O Hf Hf O O Hf O O O Hf O Hf O Ti Ti Rb O Rb O O O Rb O Rb Rb O Rb", "tags": "101111010100111100110011010010011000100010010101010101110000000101001001112111112221212111222121222222121211122211112212112111112122122222221112111111111111111", "positions_angstrom": [[1.165, 2.112, 9.61], [8.316, 8.392, 5.324], [2.618, 1.23, 12.497], [0.721, 10.03, 11.976], [1.023, 1.004, 12.672], [9.954, 6.228, 12.658], [6.318, 6.711, 5.146], [3.672, 1.878, 11.481], [1.421, 1.264, 5.399], [6.025, 10.252, 10.338], [6.534, 1.057, 5.824], [5.37, 5.598, 5.837], [5.562, 7.809, 10.78], [4.246, 4.892, 9.268], [6.769, 8.944, 10.917], [0.869, 4.755, 10.891], [9.181, 1.003, 5.466], [1.27, 0.757, 8.696], [7.714, 2.584, 11.874], [5.745, 4.294, 11.267], [0.269, 9.429, 5.6], [5.67, 9.144, 5.632], [7.397, 9.034, 12.335], [3.475, 7.387, 9.16], [2.613, 5.385, 7.44], [3.257, 3.452, 11.262], [7.86, 4.992, 8.002], [8.038, 2.604, 7.182], [4.24, 4.687, 10.85], [3.978, 0.631, 5.6], [2.709, 4.539, 6.056], [9.289, 6.098, 10.008], [3.97, 7.561, 10.714], [3.137, 3.019, 6.353], [5.168, 0.045, 7.898], [8.206, 8.943, 8.224], [1.249, 9.87, 9.512], [0.126, 0.5, 5.983], [1.202, 4.577, 5.464], [2.591, 0.856, 7.77], [6.059, 2.169, 9.663], [9.595, 8.329, 7.646], [6.825, 8.054, 5.907], [3.767, 6.12, 11.506], [2.78, 1.459, 6.268], [3.77, 1.036, 10.081], [8.992, 4.563, 5.662], [10.458, 6.177, 11.183], [10.44, 6.802, 5.672], [5.149, 1.902, 12.122], [10.389, 5.257, 6.145], [1.437, 9.02, 10.895], [3.793, 6.082, 8.281], [0.79, 7.557, 10.782], [9.517, 3.53, 9.666], [6.31, 2.737, 11.256], [3.939, 5.173, 5.168], [8.042, 10.459, 7.659], [7.034, 8.044, 7.536], [0.086, 0.824, 7.595], [4.993, 6.322, 7.238], [9.786, 8.22, 6.03], [7.77, 4.099, 6.652], [8.005, 8.769, 9.797], [9.235, 4.966, 8.871], [5.242, 0.766, 9.389], [6.305, 4.276, 5.994], [5.329, 0.082, 6.275], [0.38, 3.229, 10.54], [7.97, 1.132, 6.547], [10.423, 5.112, 7.779], [3.013, 8.742, 11.292], [7.498, 1.108, 17.348], [4.468, 6.2, 15.905], [5.704, 6.368, 23.042], [4.928, 4.092, 17.28], [7.17, 2.807, 19.239], [7.086, 6.287, 18.952], [4.604, -0.565, 19.475], [0.57, 0.844, 14.187], [8.467, 1.117, 21.28], [1.747, 8.114, 22.668], [4.333, -0.635, 21.569], [4.566, 2.834, 19.424], [9.581, 2.867, 21.569], [6.019, 4.446, 18.976], [5.745, 4.612, 21.086], [7.391, 8.295, 17.441], [4.584, 1.074, 17.413], [9.852, 8.142, 17.354], [8.146, 6.363, 23.094], [2.895, -0.635, 23.093], [3.218, 4.615, 21.28], [2.167, 8.188, 17.335], [0.454, 6.367, 23.04], [1.839, 2.837, 19.001], [5.704, 2.864, 23.044], [0.497, 8.113, 21.083], [2.895, 2.864, 23.096], [1.746, 4.614, 22.668], [8.146, -0.636, 23.092], [6.999, 8.114, 22.669], [5.976, 4.178, 14.501], [1.747, 1.113, 22.668], [1.886, 6.462, 19.19], [0.495, 4.615, 21.082], [9.844, -0.643, 19.448], [0.699, 8.078, 18.924], [4.61, 6.31, 19.288], [3.218, 1.116, 21.28], [8.469, 8.114, 21.279], [8.466, 4.616, 21.278], [8.517, 6.404, 17.517], [-0.63, 2.782, 15.884], [2.357, 4.768, 17.448], [9.851, 6.461, 19.419], [8.146, 2.866, 23.096], [5.745, 1.107, 21.086], [3.411, 6.555, 17.638], [0.494, 1.106, 21.084], [3.274, 2.855, 17.567], [7.119, -0.569, 19.308], [6.998, 1.113, 22.67], [6.036, 8.123, 18.96], [3.344, 9.857, 17.907], [0.823, 4.744, 18.938], [0.773, 1.053, 19.029], [8.73, 2.863, 17.677], [4.332, 2.866, 21.572], [5.985, 1.154, 18.952], [2.895, 6.364, 23.094], [5.746, 8.113, 21.086], [1.894, -0.668, 19.316], [9.583, -0.634, 21.567], [6.998, 4.615, 22.67], [3.218, 8.115, 21.279], [0.455, 2.867, 23.038], [4.333, 6.367, 21.569], [5.705, -0.634, 23.042], [0.454, -0.635, 23.04], [9.853, 2.761, 19.345], [8.553, -0.628, 17.899], [7.386, 4.379, 17.294], [9.583, 6.366, 21.567], [4.665, 8.331, 17.537], [0.78, 1.684, 15.891], [6.019, 5.148, 15.907], [5.934, 1.401, 14.868], [0.272, 2.299, 11.927], [6.842, 6.378, 12.933], [7.605, 6.255, 15.685], [9.891, 4.778, 17.543], [2.044, 0.918, 17.31], [9.444, 8.46, 14.245], [2.242, 2.729, 15.682], [2.546, 5.046, 14.271], [8.842, 0.796, 10.463], [10.067, 0.876, 17.375], [8.855, 4.008, 13.846]]}, "run_times": ["melt and quench of 2 cells with the learned potential PET-MAD, 64 runs (159 atoms): 2,963 to 5,869 s each on 4 vCPUs (AMD EPYC, Intel Xeon).", "r²SCAN relaxation, 126 runs (159 atoms): 98 to 1,283 s each on 16 vCPUs (AMD EPYC, Intel Xeon).", "HSE06 single point, 4 runs (159 atoms): 597 to 708 s each on 16 vCPUs (AMD EPYC)."]}